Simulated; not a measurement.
{"formula": "CdSnAsP", "space_group": "Cc", "property": "band gap", "method": {"name": "HSE06, without phonons or spin–orbit coupling, but for the values that name the coupling", "program": "dft"}, "notes": ["The change that spin–orbit coupling makes to the gap is from HSE06 made self-consistent with it."], "values": {"band_gap_eV": 0.73, "gap_type": "direct", "valence_top_at": "Γ", "conduction_bottom_at": "Γ", "least_direct_gap_eV": 0.73, "band_gap_with_spin_orbit_eV": 0.69, "least_direct_gap_with_spin_orbit_eV": 0.69}, "structure": {"cell": {"a": 8.501, "b": 8.502, "c": 7.228, "beta": 125.65}, "sites": [["Cd", "4a", 0, 0.1354, 0], ["Sn", "4a", 0.0113, 0.3777, 0.5008], ["As", "4a", 0.1341, 0.1243, 0.7497], ["P", "4a", 0.1296, 0.3808, 0.2514]], "relaxed_in": "r²SCAN+rVV10", "starting_structure": "a calculated one from the Open Quantum Materials Database"}, "ground_state": {"method": "r²SCAN+rVV10", "program": "dft", "energy_above_hull_meV_per_atom": 2, "band_gap_eV": 0.38, "band_gap_with_spin_orbit_eV": 0.35, "magnetic_order": "none"}, "notes_on_the_results": {"on_the_method": {"known_error": "In our tests on 27 semiconductors to which it gave under 1 eV, HSE06 missed the measured gap by 0.2 eV on average."}}, "run_times": {"this_property": ["HSE06 single point, 2 runs (8 atoms): 9 s (16 k-points) and 20 s (75 k-points) on 16 vCPUs (AMD EPYC).", "HSE06+SOC single point (8 atoms, 16 k-points): 33 s on 16 vCPUs (AMD EPYC).", "Together these used 17 vCPU-minutes."]}}